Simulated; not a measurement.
{"formula": "C", "space_group": "Fd-3m", "property": "point defect", "of": {"defect": "Si on C's site"}, "method": {"name": "HSE06 supercell at one k-point, with the atoms relaxed from where r²SCAN left them after a search in PBEsol, and corrected for its size, with r²SCAN's changes of energy in a larger supercell of 280 atoms", "program": "VASP 6.6.1, with our DFT code for the band gap and the permittivities, and pydefect 0.10.1 for the correction", "known_error": "This sort of defect wasn't checked systematically, but donors' levels deeper than 0.1 eV were 0.3 eV from measured ones on average, and anion vacancies' 0.5 eV; those tests had no larger supercell and no relaxation in the hybrid."}, "notes": ["Charges from +2 to −2 were calculated, in a supercell of 128 atoms whose images lie 10.1 Å apart. There, at one mean-value k-point, away from Γ, VASP relaxed twelve defect structures with PBEsol, and then, with r²SCAN, the best at each charge that the defect held. A relaxation stops, often at its first step in the second functional, once it is predicted to gain under 4 meV more in the first or 8 meV in the second, and that gain is counted. One that runs out of steps may have up to 50 meV left. The size correction (after Kumagai and Oba) uses a static permittivity of 5.8.", "Only the nearest neighbours are listed, so longer bonds may be left out.", "The remaining notes are on the crystal's structure and ground state.", "A real form can lie above another if it is made at high pressure or temperature. DFT can also misrank two forms, as r²SCAN puts rutile above anatase, and hcp Co above bcc.", "The gap in r²SCAN is typically 20 to 30% too narrow, by our tests."], "caution": "Some of these results are doubtful; see the notes after them.", "structure": {"origin_choice": 2, "cell": {"a": 3.56}, "sites": [["C", "8a", 0.125, 0.125, 0.125]], "relaxed_in": "r²SCAN", "starting_structure": "a measured one from the Crystallography Open Database"}, "values": {"host_band_gap_eV": 5.3, "stable_charges": [0], "transition_levels": []}, "ground_state": {"method": "r²SCAN", "program": "our DFT code", "energy_above_hull_meV_per_atom": 113, "magnetic_order": "none"}, "notes_on_the_results": {"notes": ["VASP then relaxed the perfect cell and one of the defect's structures in HSE06, on the same lattice. The perfect cell's atoms hardly moved. The valence-band top is the perfect cell's highest level, moved by r²SCAN's step from its k-point to the true top, and the gap of 5.3 eV is HSE06's by our DFT code.", "With r²SCAN, VASP also relaxed the states that are stable or nearly so in a larger supercell, of 280 atoms whose images lie 12.8 Å apart, and corrected them likewise. That changed their energies by −0.12 eV at 0. HSE06 wasn't run in that cell, and its energies at those charges are given the same changes.", "The defect is neutral at every Fermi level, with no level found in the gap. No positive state was found to be stable in the gap. No negative state was found to be stable in the gap.", "Counting from the valence-band top, the study from r²SCAN's energies, in the same gap, has no level in the gap.", "At a charge of 0, it has 4 C at 1.73 Å, where C had 4 C at 1.54 Å.", "The defect's own relaxation in HSE06 gained 0.00 eV at 0.", "HSE06 often makes so wide a gap too narrow, by a few tenths of an eV or, in the widest, by over 2 eV, so levels may lie further from one edge or both than is given, and one just inside the true gap may be missed.", "The remaining notes are on the crystal's structure and ground state.", "Another structure of this formula, a measured one (COD 1200018) in space group R-3m, whose strongest bonds, judged by their lengths, form layers, lies 113 meV per atom below the crystal."]}, "run_times": {"this_property": ["Our DFT code, r²SCAN single point (2 atoms, 9×9×9 k-mesh): 3 s on 4 vCPUs (AMD EPYC).", "Our DFT code, HSE06 single point with band energies (2 atoms, 432 k-points, bands at 2 k-points): 3 s on 16 vCPUs (Intel Xeon).", "Our DFT code, r²SCAN single point with band energies (2 atoms, 12×12×12 k-mesh, bands at 4 k-points): 2 s on 4 vCPUs (AMD EPYC).", "Our DFT code, r²SCAN DFPT Γ-point phonons, permittivity and Born charges with their ground state (2 atoms, 9×9×9 k-mesh, 9×9×9 k-mesh for the density and further k-points of its own for the field's response): 4 s on 4 vCPUs (AMD EPYC).", "pydefect, finite-size charge corrections, 11 runs: 2 to 3 s each on 4 vCPUs (AMD EPYC), summing to 23 s.", "Its runs, timed or not, include those on the perfect crystal, and the semilocal search for the defect's structures."]}}